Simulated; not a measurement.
{"formula": "UNH", "space_group": "R-3m", "property": "Bader charges", "method": {"name": "r²SCAN, with Bader's analysis of the density", "program": "our DFT code", "known_error": "In our tests on over 100 crystals, our DFT code's and VASP's mean charges of an element differed by 0.01 e in the median, and by about 0.3 e at most, in perchlorates, where our DFT code's match a calculation with all the electrons."}, "notes": ["A Bader charge is not an oxidation state: in a salt it's usually smaller, and in an alloy it also counts how the atoms share the space.", "Our own script averages the atoms' charges, and gives any maximum of the density on a bond between two like atoms of a non-metal or metalloid to those atoms.", "Electrons between the atoms, as in an electride, count as an atom's unless the density has a maximum there.", "The values leave out spin–orbit coupling.", "The remaining notes are on the crystal's structure and ground state.", "A partly filled 5f shell has several states in r²SCAN, and a calculation can end in one that is up to 0.1 eV per atom above the lowest, with another gap and another ranking of the magnetic orders. In our tests, r²SCAN's volumes for metals with moments on uranium ran from 4% too small to 7% too large. In our tests against measurement, r²SCAN bound U₂N₃ too strongly, by 0.12 to 0.15 eV per atom, though it had UN's formation energy right.", "DFT can miss strong correlation in the 5f bands of uranium, so the real states at the Fermi level may be quite different.", "r²SCAN can give a metal moments that are too large, or that the real one lacks, and can choose the wrong order."], "caution": "The crystal's structure or ground state is in some doubt; see the notes after the results.", "structure": {"cell": {"a": 3.827, "c": 18.571}, "sites": [["U", "6c", 0, 0, 0.2427], ["N", "6c", 0, 0, 0.1172], ["H", "6c", 0, 0, 0.3699]], "relaxed_in": "r²SCAN", "starting_structure": "a calculated one, made by putting other elements into a structure from the Materials Project or the Crystallography Open Database and relaxing it with the learned potential PET-OMat"}, "values": {"mean_charges_e": {"U": 2.19, "N": -1.57, "H": -0.62}, "mean_basin_volumes_Å3": {"U": 18.2, "N": 13.3, "H": 7.8}}, "ground_state": {"method": "r²SCAN", "program": "our DFT code", "energy_above_hull_meV_per_atom": 0, "magnetic_order": "ferromagnetic"}, "notes_on_the_results": {"notes": ["The remaining notes are on the crystal's structure and ground state.", "The ground state's moments on uranium are the spins alone, without the orbital moments that spin–orbit coupling brings. The real moments on uranium, and their order, may be quite different, and in many such metals they vanish."]}, "run_times": {"this_property": ["Our DFT code, r²SCAN single point with Bader charges (6 atoms, 1,323 k-points, spin-polarised): 51 s on 4 vCPUs (Intel Xeon)."]}}